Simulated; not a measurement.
{"formula": "Rb2LuScS4", "space_group": "P-3m1", "property": "relaxed structure and formation energy", "method": {"name": "r²SCAN+rVV10", "program": "dft"}, "notes": ["A learned potential took the relaxation's first steps, and DFT finished it. No distortion of lower symmetry was looked for, except any that an order of spins or orbitals brings, so the crystal may be unstable against one.", "The hull is built from a list of measured and predicted phases of these elements, in the same method. Most of those were relaxed by a learned potential and then loosely by DFT, which in a few left the potential's cell as it was.", "In our tests the cohesive energies of 22 transition metals missed by 0.4 eV per atom on average, and a compound carries its elements' errors in proportion.", "A label such as S1 counts that element's sites, in the structure's order.", "Our list of phases has no other structure of this formula, so none was compared.", "The gap in r²SCAN+rVV10 is typically 20 to 30% too narrow, by our tests."], "values": {"formation_energy_eV_per_atom": -2.073, "energy_above_hull_meV_per_atom": 4, "cohesive_energy_eV_per_atom": 4.92, "band_gap_eV": 2.23, "gap_is_direct": false, "least_direct_gap_eV": 2.83, "density_g_per_cm3": 4.34, "volume_Å3_per_atom": 24.8, "magnetic_order": "none", "dimensions_of_bonding": 3, "is_polar": false, "nearest_neighbours_Å": {"Sc–S": 2.63, "Lu–S": 2.68, "Rb–S": 3.26}, "neighbours": {"Rb": "6 S at 3.26 Å [RbS₆ trigonal prism]", "Lu": "6 S at 2.68 Å [LuS₆ octahedron]", "Sc": "6 S at 2.63 Å [ScS₆ octahedron, angles 85 to 95°]", "S1": "3 Sc at 2.63 Å and 3 Rb at 3.26 Å", "S2": "3 Lu at 2.68 Å and 3 Rb at 3.26 Å"}, "shortest_distances_of_other_pairs_Å": {"Rb–Rb": 3.89, "Lu–Lu": 3.89, "Sc–Sc": 3.89}, "lowest_mixture_of_other_formulas": [{"formula": "RbLuS2", "space_group": "R-3m", "share_of_atoms": 0.5, "formation_energy_eV_per_atom": -2.129, "structure_is_from": "the Materials Project"}, {"formula": "RbScS2", "space_group": "R-3m", "share_of_atoms": 0.5, "formation_energy_eV_per_atom": -2.024}], "energy_above_that_mixture_meV_per_atom": 4}, "structure": {"cell": {"a": 3.89, "c": 15.142}, "sites": [["Rb", "2d", "1/3", "2/3", 0.2531], ["Lu", "1a", 0, 0, 0], ["Sc", "1b", 0, 0, 0.5], ["S", "2d", "1/3", "2/3", 0.5906], ["S", "2d", "1/3", "2/3", 0.9029]], "relaxed_in": "r²SCAN+rVV10", "before_relaxation": {"source": "a calculated one from the Open Quantum Materials Database", "space_group": "P-3m1", "cell": {"a": 3.922, "c": 15.25}, "sites": [["Rb", "2d", "1/3", "2/3", 0.2531], ["Lu", "1a", 0, 0, 0], ["Sc", "1b", 0, 0, 0.5], ["S", "2d", "1/3", "2/3", 0.59], ["S", "2d", "1/3", "2/3", 0.9036]]}}, "notes_on_the_results": {"notes": ["Through its 6 S, Lu shares edges with 6 Lu. Through its 6 S, Sc shares edges with 6 Sc. That count leaves out Rb.", "The formation energy is relative to bcc Rb, hcp Lu (ferromagnetic in r²SCAN+rVV10, unlike the real metal; the moments lower that metal by about 25 meV per Lu atom), hcp Sc (ferromagnetic in r²SCAN+rVV10, unlike the real metal; the moments lower that metal by about 40 meV per Sc atom) and orthorhombic S₈.", "The relaxed crystal is itself among the listed phases, one from OQMD.", "No moments survive from a start with parallel spins.", "The band gap is indirect, from Γ to M. The least direct gap lies at Γ."], "on_the_method": {"known_error": "On compounds with a large volume per atom in our tests, it missed measured formation enthalpies by 0.06 eV per atom and volumes by 1.7% on average. Its competing phases and elements may have used any of our builds. Put on one zero, their energies agreed within 0.13 meV per atom in nine of ten, but about one magnetic run in fifty ended in another state."}}, "run_times": {"relaxation_and_ground_state": ["The learned potential PET-MAD, first guess at the structure, which DFT may not use (8 atoms): 14 s on 4 vCPUs (AMD EPYC).", "r²SCAN+rVV10 single point, 2 runs (8 atoms): 11 s (225 k-points) and 14 s (72 k-points, spin-polarised) on 4 vCPUs (Intel Xeon).", "r²SCAN+rVV10 relaxation (8 atoms, 72 k-points, 5 steps): 13 s on 4 vCPUs (Intel Xeon).", "r²SCAN+rVV10 single point with band energies, 2 runs (8 atoms, 72 k-points): 12 s (bands at 22 k-points) and 16 s (bands at 56 k-points) on 4 vCPUs (Intel Xeon).", "Together these used 5.3 vCPU-minutes."]}}